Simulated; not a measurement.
{"formula": "SrGeN2", "space_group": "Pbca", "property": "relaxed structure and formation energy", "method": {"name": "r²SCAN", "program": "dft", "known_error": "On compounds other than oxides and halides in our tests, it missed measured formation enthalpies by 0.06 eV per atom and volumes by 1.6% on average. Its competing phases and elements may have used any of our builds. Put on one zero, their energies agreed within 0.13 meV per atom in nine of ten, but about one magnetic run in fifty ended in another state."}, "notes": ["A learned potential took the relaxation's first steps, and DFT finished it. No distortion of lower symmetry was looked for, except any that an order of spins or orbitals brings, so the crystal may be unstable against one.", "The hull is built from a list of measured and predicted phases of these elements, in the same method. Most of those were relaxed by a learned potential and then loosely by DFT, which in a few left the potential's cell as it was.", "A label such as Sr1 counts that element's sites, in the structure's order.", "The formation energy is relative to fcc Sr (ferromagnetic in r²SCAN, unlike the real metal; the moments lower that metal by about 8 meV per Sr atom), diamond Ge and N₂ molecules.", "The relaxed crystal is itself among the listed phases, one from the Materials Project.", "The gap in r²SCAN is typically 20 to 30% too narrow, by our tests."], "values": {"formation_energy_eV_per_atom": -0.701, "energy_above_hull_meV_per_atom": 33, "cohesive_energy_eV_per_atom": 4.51, "band_gap_eV": 3.18, "gap_is_direct": true, "least_direct_gap_eV": 3.18, "density_g_per_cm3": 5.41, "volume_Å3_per_atom": 14.45, "magnetic_order": "none", "dimensions_of_bonding": 3, "is_polar": false, "nearest_neighbours_Å": {"Ge–N": 1.86, "Sr–N": 2.55}, "neighbours": {"Sr1": "8 N at 2.60 to 3.23 Å and 1 Ge at 3.21 Å", "Sr2": "6 N (4 at 2.55 to 2.61 and 2 at 2.95 to 3.23 Å) and 1 Ge at 3.12 Å [2 more N at 3.37 to 3.45 Å]", "Ge1 and Ge2": "4 N at 1.86 to 1.89 Å [GeN₄ tetrahedron, angles 103 to 124°]", "N1": "2 Ge at 1.86 and 1.87 Å (127° apart) and 4 Sr (2 at 2.57 to 2.60 and 2 at 3.02 to 3.23 Å)", "N2": "2 Ge at 1.87 Å (129° apart) and 3 Sr (1 at 2.61, 1 at 2.65 and 1 at 2.95 Å)", "N3": "2 Ge at 1.87 and 1.89 Å (125° apart) and 4 Sr at 2.55 to 3.23 Å", "N4": "2 Ge at 1.86 and 1.87 Å (132° apart) and 3 Sr (1 at 2.60, 1 at 2.67 and 1 at 3.09 Å)"}, "shortest_distances_of_other_pairs_Å": {"Sr–Sr": 3.3, "Ge–Ge": 3.34}, "lowest_mixture_of_other_formulas": [{"formula": "Sr5Ge2N6", "space_group": "C2/c", "share_of_atoms": 0.542, "formation_energy_eV_per_atom": -0.806, "structure_is_from": "the Materials Project"}, {"formula": "SrGe6N8", "space_group": "Imm2", "share_of_atoms": 0.417, "formation_energy_eV_per_atom": -0.326, "structure_is_by_analogy": true}, {"formula": "SrN2", "space_group": "I4/mmm", "share_of_atoms": 0.042, "formation_energy_eV_per_atom": -0.654, "structure_is_from": "the Materials Project"}], "energy_above_that_mixture_meV_per_atom": -102}, "structure": {"cell": {"a": 5.371, "b": 10.733, "c": 16.038}, "sites": [["Sr", "8c", 0.1563, 0.2278, 0.1863], ["Sr", "8c", 0.2474, 0.5159, 0.5651], ["Ge", "8c", 0.1853, 0.2325, 0.437], ["Ge", "8c", 0.2383, 0.5144, 0.8118], ["N", "8c", 0.0928, 0.5246, 0.2136], ["N", "8c", 0.1506, 0.7171, 0.0341], ["N", "8c", 0.184, 0.5743, 0.409], ["N", "8c", 0.1978, 0.181, 0.836]], "relaxed_in": "r²SCAN", "before_relaxation": {"source": "a calculated one from the Materials Project", "space_group": "Pbca", "cell": {"a": 5.438, "b": 10.852, "c": 16.177}, "sites": [["Sr", "8c", 0.1548, 0.2284, 0.1872], ["Sr", "8c", 0.2442, 0.5123, 0.5653], ["Ge", "8c", 0.1836, 0.2323, 0.4373], ["Ge", "8c", 0.2338, 0.515, 0.8119], ["N", "8c", 0.0969, 0.5248, 0.2136], ["N", "8c", 0.1556, 0.7219, 0.0365], ["N", "8c", 0.19, 0.5726, 0.41], ["N", "8c", 0.2061, 0.1822, 0.8357]]}}, "notes_on_the_results": {"notes": ["Through its 8 N, Sr1 shares faces with 3 Sr, edges with 1 Sr and 6 Ge, and corners with 9 Sr and 4 Ge. Through its 6 N, Sr2 shares a face with 1 Sr, edges with 3 Sr and 3 Ge, and corners with 7 Sr (Sr–N–Sr 137 to 149°) and 6 Ge. Through its 4 N, Ge1 shares edges with 4 Sr, and corners with 5 Sr and 4 Ge (Ge–N–Ge 125 to 132°). Through its 4 N, Ge2 shares edges with 5 Sr, and corners with 5 Sr and 4 Ge (Ge–N–Ge 125 to 132°).", "The crystal lies 33 meV per atom above another structure of this formula, one from Alexandria in space group C2/c. That structure has a formation energy of −0.735 eV per atom and 14.1 Å³ per atom, and is listed with 32 atoms in its primitive cell. On its own mesh of k-points, that structure's gap is 2.9 eV in r²SCAN.", "No moments survive from a start with parallel spins.", "The band gap is direct, at Γ."]}, "run_times": {"relaxation_and_ground_state": ["The learned potential PET-MAD, first guess at the structure, which DFT may not use (64 atoms): 17 s on 4 vCPUs (AMD EPYC).", "r²SCAN single point, 2 runs (64 atoms): 79 s (12 k-points, spin-polarised) and 1.8 min (48 k-points) on 4 vCPUs (Intel Xeon 6975P-C).", "r²SCAN relaxation (64 atoms, 12 k-points, 4 steps): 59 s on 4 vCPUs (Intel Xeon 6975P-C).", "r²SCAN single point with band energies (64 atoms, 12 k-points, bands at 39 k-points): 31 s on 16 vCPUs (AMD EPYC).", "r²SCAN single point with band energies (64 atoms, 12 k-points, bands at 4 k-points): 26 s on 4 vCPUs (AMD EPYC 9R45).", "Together these used 28 vCPU-minutes."]}}